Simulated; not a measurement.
{"formula": "CaIr2P", "space_group": "I4_1/amd", "property": "electric field gradients and quadrupole couplings", "method": {"name": "r²SCAN", "program": "dft", "known_error": "These runs use's own PAW data, which differ from the ground state's."}, "notes": ["The gradients are for atoms at rest. Vzz is the tensor's principal value of largest size. A coupling is the size of eQVzz/h, for the isotope's tabulated quadrupole moment Q (Stone, IAEA, INDC(NDS)-0833, 2021). A site's number counts its element's sites in the structure's order.", "Spin–orbit coupling is left out, which can move the gradients at and beside Ir. In our tests it moved some heavy elements' by next to nothing, and Bi's in Bi₂Se₃ by over half."], "caution": "Some of these results are doubtful; see the notes after them.", "values": {"sites": {"Ca": {"Vzz_1e21_V_per_m2": -1.31, "asymmetry": 0.44, "isotope": "43Ca", "quadrupole_coupling_size_MHz": 1.29, "highest_NQR_line_MHz": 0.271}, "Ir1": {"Vzz_1e21_V_per_m2": 7.69, "asymmetry": 0.0, "Vzz_axis": "along c", "isotope": "191Ir", "quadrupole_coupling_size_MHz": 152, "highest_NQR_line_MHz": 75.9}, "Ir2": {"Vzz_1e21_V_per_m2": 3.14, "asymmetry": 0.0, "Vzz_axis": "along c", "isotope": "191Ir", "quadrupole_coupling_size_MHz": 62.0, "highest_NQR_line_MHz": 31.0}, "Ir3": {"Vzz_1e21_V_per_m2": -22.1, "asymmetry": 0.4, "Vzz_axis": "along c (towards a neighbouring P)", "isotope": "191Ir", "quadrupole_coupling_size_MHz": 436, "highest_NQR_line_MHz": 224}, "P": {"Vzz_1e21_V_per_m2": -5.04, "asymmetry": 0.19}}}, "structure": {"origin_choice": 2, "cell": {"a": 4.016, "c": 34.298}, "sites": [["Ca", "8e", 0, 0.25, 0.0488], ["Ir", "4a", 0, 0.75, 0.125], ["Ir", "4b", 0, 0.25, 0.375], ["Ir", "8e", 0, 0.25, 0.2282], ["P", "8e", 0, 0.25, 0.1632]], "relaxed_in": "r²SCAN", "starting_structure": "a calculated one, made by putting other elements into a structure from the Materials Project or the Crystallography Open Database and relaxing it with the learned potential PET-OMat"}, "ground_state": {"method": "r²SCAN", "program": "dft", "energy_above_hull_meV_per_atom": 0, "magnetic_order": "none"}, "notes_on_the_results": {"notes": ["By Löwdin's projections in the DFT code, Ir1's d orbitals hold 8.10 electrons, and dxy + dx²−y² − (dxz + dyz)/2 − dz² is −0.25, with z along the axis of Vzz; Ir2's d orbitals hold 8.10 electrons, and dxy + dx²−y² − (dxz + dyz)/2 − dz² is −0.19, with z along the axis of Vzz; Ir3's d orbitals hold 8.12 electrons, and dxy + dx²−y² − (dxz + dyz)/2 − dz² is +0.33, with z along the axis of Vzz. These counts move charge from anions to cations, so they compare only between sites with like neighbours, and to about 0.03 electron. A positive imbalance makes Vzz more positive, but uneven p orbitals, which aren't counted, often outweigh it.", "The gradient at Ir1, Ir2 and Ir3 is less sure than the known error says.", "At Ca and P, a coarser mesh of k-points may change the gradient by up to a quarter, or by 0.04 × 10²¹ V/m² where it is small."]}, "run_times": {"this_property": ["r²SCAN single point with electric field gradients (16 atoms, 676 k-points): 2.5 min on 4 vCPUs (Intel Xeon).", "r²SCAN single point with electric field gradients on a coarser k-mesh as a check (16 atoms, 288 k-points): 18 s on 4 vCPUs (Intel Xeon).", "r²SCAN single point (16 atoms, 288 k-points): 36 s on 4 vCPUs (AMD EPYC).", "Together these used 14 vCPU-minutes."]}}